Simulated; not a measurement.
{"formula": "Ba2AlPuS5", "space_group": "Cmc2_1", "property": "electric field gradients and quadrupole couplings", "method": {"name": "r²SCAN+rVV10", "program": "dft", "known_error": "In our tests on 74 crystals, none a known magnet or with a U, 83 quadrupole couplings lay typically 10% from the measured ones, but small ones can be far off, and in four salts with nearly degenerate d orbitals Fe's Mössbauer splittings were mostly 1.6 to 3 times too large."}, "notes": ["The gradients are for atoms at rest. Vzz is the tensor's principal value of largest size. A coupling is the size of eQVzz/h, for the isotope's tabulated quadrupole moment Q (Stone, IAEA, INDC(NDS)-0833, 2021). A site's number counts its element's sites in the structure's order.", "Spin–orbit coupling is left out, which can move the gradients at and beside Pu. In our tests it moved some heavy elements' by next to nothing, and Bi's in Bi₂Se₃ by over half.", "The gradients are those of the magnetic state, whose order, uneven filling of the orbitals or slight distortion can give a site a gradient or an asymmetry that the structure's symmetry forbids. Where it makes a site's atoms differ, the largest is given. An NQR line leaves out the hyperfine field of that order, which would split it.", "The remaining notes are on the crystal's structure and ground state.", "A partly filled 5f shell has several states in r²SCAN, and a calculation can end in one that is up to 0.1 eV per atom above the lowest, with another gap and another ranking of the magnetic orders.", "r²SCAN puts the filled 5f levels of plutonium too high and the empty ones too low, so the real gap may be much wider than r²SCAN's.", "With spin–orbit coupling a gap in r²SCAN+rVV10 is usually too narrow, so it needn't be nearer the real one than the gap without.", "r²SCAN+rVV10 can choose the wrong magnetic order, or give one to a crystal that really has none."], "caution": "The crystal's structure or ground state is in some doubt; see the notes after the results.", "structure": {"cell": {"a": 4.093, "b": 17.953, "c": 12.956}, "sites": [["Ba", "4a", 0, 0.1158, 0], ["Ba", "4a", 0, 0.1295, 0.3537], ["Al", "4a", 0, 0.4456, 0.2605], ["Pu", "4a", 0, 0.201, 0.656], ["S", "4a", 0, 0.0377, 0.6703], ["S", "4a", 0, 0.2956, 0.0144], ["S", "4a", 0, 0.3222, 0.3061], ["S", "4a", 0, 0.3496, 0.6742], ["S", "4a", 0, 0.496, 0.9094]], "relaxed_in": "r²SCAN+rVV10", "starting_structure": "a calculated one from the Alexandria database"}, "values": {"sites": {"Ba1": {"Vzz_1e21_V_per_m2": -7.29, "asymmetry": 0.39, "isotope": "137Ba", "quadrupole_coupling_size_MHz": 41.6, "highest_NQR_line_MHz": 21.3}, "Ba2": {"Vzz_1e21_V_per_m2": 5.16, "asymmetry": 0.79, "isotope": "137Ba", "quadrupole_coupling_size_MHz": 29.4, "highest_NQR_line_MHz": 16.2}, "Al": {"Vzz_1e21_V_per_m2": -1.95, "asymmetry": 0.44, "Vzz_axis": "at 15° to its shortest bond (to S)", "isotope": "27Al", "quadrupole_coupling_size_MHz": 6.9, "highest_NQR_line_MHz": 2.0}, "Pu": {"Vzz_1e21_V_per_m2": null}, "S1": {"Vzz_1e21_V_per_m2": 9.02, "asymmetry": 0.26, "isotope": "33S", "quadrupole_coupling_size_MHz": 15.1, "highest_NQR_line_MHz": 7.65}, "S2": {"Vzz_1e21_V_per_m2": 0.56, "asymmetry": 0.72, "isotope": "33S", "quadrupole_coupling_size_MHz": 0.935, "highest_NQR_line_MHz": 0.506}, "S3": {"Vzz_1e21_V_per_m2": 4.74, "asymmetry": 0.21, "isotope": "33S", "quadrupole_coupling_size_MHz": 7.95, "highest_NQR_line_MHz": 4.0}, "S4": {"Vzz_1e21_V_per_m2": 1.31, "asymmetry": 0.21, "isotope": "33S", "quadrupole_coupling_size_MHz": 2.19, "highest_NQR_line_MHz": 1.1}, "S5": {"Vzz_1e21_V_per_m2": 5.84, "asymmetry": 0.16, "isotope": "33S", "quadrupole_coupling_size_MHz": 9.81, "highest_NQR_line_MHz": 4.93}}}, "ground_state": {"method": "r²SCAN+rVV10", "program": "dft", "energy_above_hull_meV_per_atom": 34, "magnetic_order": "ferromagnetic", "kind_of_order_is_decided_in_this_method": false}, "notes_on_the_results": {"notes": ["In 10²¹ V/m², Vzz comes out as +15.1 (asymmetry 0.01) at Pu. That isn't given as a value, since the f shell may be partly filled, and this calculation can't be relied on for which of its orbitals are filled.", "By Löwdin's projections, Al's p orbital along the axis of Vzz holds 0.55 electrons, and the two across it 0.53 each on average. These counts move charge from anions to cations, so they compare only between sites with like neighbours, and to about 0.03 electron. In our tests an imbalance of under 0.2 electron followed the gradient poorly.", "The remaining notes are on the crystal's structure and ground state.", "The ground state's moments on plutonium are the spins alone, without the orbital moments that spin–orbit coupling brings. The real moments on plutonium, and their order, may be quite different, or they may vanish.", "The magnetic order is undecided, since the lowest states are too close to rank with confidence."]}, "run_times": {"this_property": ["r²SCAN+rVV10 single point with electric field gradients (18 atoms, 120 k-points, spin-polarised): 87 s on 16 vCPUs (Intel Xeon).", "r²SCAN+rVV10 single point (18 atoms, 120 k-points, spin-polarised): 51 s on 16 vCPUs (AMD EPYC).", "Together these used 37 vCPU-minutes."]}}